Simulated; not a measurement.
{"formula": "Li2MnGe3O8", "space_group": "R-3m", "property": "Bader charges", "method": {"name": "r²SCAN+U (U = 1.7 eV on Mn), with Bader's analysis of the density", "program": "our DFT code", "known_error": "In our tests on over 100 crystals, our DFT code's and VASP's mean charges of an element differed by 0.01 e in the median, and by about 0.3 e at most, in perchlorates, where our DFT code's match a calculation with all the electrons."}, "notes": ["A Bader charge is not an oxidation state: in a salt it's usually smaller, and in an alloy it also counts how the atoms share the space.", "Our own script averages the atoms' charges, and gives any maximum of the density on a bond between two like atoms of a non-metal or metalloid to those atoms.", "The remaining notes are on the crystal's structure and ground state.", "In our tests on oxides of divalent Mn or Ni, the gap in r²SCAN with a U was mostly too narrow, by up to 1.8 eV.", "r²SCAN+U can choose the wrong magnetic order, or give one to a crystal that really has none."], "structure": {"cell": {"a": 5.737, "c": 15.287}, "sites": [["Li", "6c", 0, 0, 0.3877], ["Mn", "3a", 0, 0, 0], ["Ge", "9d", 0.5, 0, 0.5], ["O", "6c", 0, 0, 0.2361], ["O", "18h", 0.1534, 0.8466, 0.1]], "relaxed_in": "r²SCAN+U (U = 1.7 eV on Mn)", "starting_structure": "a calculated one, made by putting other elements into a structure from the Materials Project or the Crystallography Open Database and relaxing it with the learned potential PET-OMat"}, "values": {"mean_charges_e": {"Li": 0.91, "Mn": 1.53, "Ge": 2.49, "O": -1.35}, "mean_basin_volumes_Å3": {"Li": 3.3, "Mn": 10.2, "Ge": 6.2, "O": 13.7}}, "ground_state": {"method": "r²SCAN+U", "program": "our DFT code", "energy_above_hull_meV_per_atom": 38, "magnetic_order": "antiferromagnetic"}, "notes_on_the_results": {"notes": ["The remaining notes are on the crystal's structure and ground state.", "The crystal lies 38 meV per atom above another structure of this formula, one built by analogy with a form of Li₂CoGe₃O₈, in space group P2_13."]}, "run_times": {"this_property": ["Our DFT code, r²SCAN+U single point with Bader charges (28 atoms, 200 k-points, spin-polarised): 33 s on 16 vCPUs (Intel Xeon)."]}}